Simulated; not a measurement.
{"property": "adsorption energy", "adsorbate": "CF3", "adsorbate_name": "trifluoromethyl radical", "adsorbate_formula": "CF3", "surface": "bare NiSi(010), in the setting Pnma, whose b is the shortest axis", "series": ["Adsorption of CFx on bare NiSi(010), in the setting Pnma, whose b is the shortest axis, changing the number of F", "Adsorption of CF3 on bare silicides and aluminides, changing the compound"], "definition": "The energy of the slab with one adsorbate, less those of the relaxed clean slab and the free adsorbate, so that a negative one means binding. It has no zero-point, thermal or spin–orbit term.", "method": "Plane-wave PAW DFT, with a dipole correction and Gaussian smearing of 0.2 eV, extrapolated to none. r²SCAN+rVV10 relaxed the slabs at a cutoff of 570 eV with a shifted 2×2 mesh, and their energies are single points with a shifted 3×3 mesh. rev-vdW-DF2 and vdW-DF2 each relaxed the lowest structure and its references again, with no search of its own (so a looser form may be lower in it) and with the slab scaled to its own lattice, at 510 eV (570 for vdW-DF2). The free adsorbate is in a box, at Γ with 0.01 eV of smearing. The DFT code's cutoffs are the middle of a smooth edge, and its single points have its search for lower electronic states. The slab's runs have no spin, and that with the adsorbate was tested for a magnetic state.", "slab": "The slab was cut from the bulk crystal, with 5 atomic layers. The lowest 2 are held at the bulk's places. Its cell has 40 Ni and 40 Si, and one adsorbate on one side, which is 0.89 per nm².", "search": "The learned potential PET-MAD with D3 and another learned potential proposed poses from 208 starts and 48 further moves. DFT took a few steps in 13 trials, and went on to relax 5. The search was for the whole molecule, and didn't look for its reactions, whose products may lie much lower. Starts were put in contact, so a barrier may lie between the gas and a structure here.", "known_errors": "This sort of face wasn't checked against measurements. On others r²SCAN+rVV10 mostly bound small adsorbates too strongly, with mean errors of 23% for atoms, radicals and CO on bare metals, 31% for other molecules there and 41% on bare conducting compounds. Against the RPA on its own structures, on Cu, Ru, Mo and TiN, r²SCAN+rVV10 bound molecules more strongly by 0.42 eV on average (44%, in 38 cases), and atoms and radicals by 0.45 eV (12%, in 17). rev-vdW-DF2 did so by 21% and 13%. In 70 random cases, two searches that were at least as thorough as this one differed by over 0.05 eV in five (by up to 1.2 eV, or about 50%), and in a sixth only one of them found a minimum with the molecule whole. So a lower structure is missed in a few per cent or more. In 25 cases, 1.3 to 2 times the area moved the energy by 0.02 eV on average (1%), and 0.19 at most. On ten metallic faces two more held layers moved CO's and O's energies by 0.06 eV on average (2%), and by 0.13 at most.", "notes": ["This five-layer slab takes a (1×2) distortion of up to 0.5 Å, which is calculated and not a measured one, and an adsorbate can change it.", "The energies here count from a higher, metastable form."], "doubts": ["Some of these results are doubtful; see the notes after them."], "adsorption_energy_eV": {"r²SCAN+rVV10": -2.71, "rev-vdW-DF2": -2.61, "vdW-DF2": -2.32}, "agreement": "The 3 functionals agree on the sign. They span 0.39 eV, or 14% of r²SCAN+rVV10's value.", "lower_product_from_another_start": {"about": "So in r²SCAN+rVV10 the whole adsorbate is at best metastable. The barrier to this wasn't calculated and may be high, and other products may lie lower.", "binding": "It is split into CF2 (bonded to the surface's Si) and F (bonded to the surface's Si). Within the adsorbate 1 C–F bond opened. Within the slab 4 Ni–Si bonds opened.", "energy_from_the_same_zero_eV": {"r²SCAN+rVV10": -4.06, "rev-vdW-DF2": -3.96, "vdW-DF2": -3.87}}, "in_r²SCAN+rVV10": {"geometry": {"about": "A bond here is a distance within 0.4 Å of the sum of two covalent radii, or 0.3 Å with H.", "binding": "Its C is bonded to 1 Si of the surface.", "bonds_to_the_surface": {"adsorbate C (which had bonds to 3 F) to surface Si": {"ang": [1.96], "bond_index_ICOBI": [0.76]}}, "height_of_its_lowest_C_over_the_outermost_Ni_and_Si_ang": 1.96, "its_most_changed_bonds_free_and_adsorbed_ang": {"C–F": [[1.32, 1.359], [1.32, 1.357], [1.32, 1.353]]}, "angles_free_and_adsorbed_deg": {"at its bonded C": [[111.2, 111.2, 111.2], [106.0, 106.2, 106.5]]}, "largest_move_in_the_slab_but_for_H_ang": {"Si": 0.1}, "shortest_distance_to_its_periodic_images_ang": 8.27}, "parts_of_the_energy_eV": {"straining_the_slab": 0.05, "straining_the_adsorbate": 0.24, "joining_the_two_in_those_shapes": -3.0}, "rVV10's_term_within_the_whole_eV": -0.21, "bader_charges_e": {"net_on_the_adsorbate's_atoms": -0.8, "at_its_closest_bonds_before_and_after": {"adsorbate C (which had bonds to 3 F)": [1.99, 1.25], "surface Si": [0.27, 0.83]}}, "dipole_of_the_free_adsorbate_debye": 0.27, "work_function_clean_and_covered_eV": [4.81, 5.12], "moments_muB": {"free_adsorbate": 1.0, "clean_slab": 0.0, "slab_with_the_adsorbate": 0.0, "of_which_on_the_adsorbate_by_hirshfeld": 0.0}, "vibrations": {"about": "Harmonic and unscaled. The slab is fixed but for atoms bonded to the adsorbate (unless 6.5 or more times as heavy as their partner), so some modes are partly the slab's. The zero-point change is with all of it fixed. The adsorbed list has only modes with over 12% of their kinetic energy on the adsorbate. Modes against the surface are rough, and those under 100 cm⁻¹ aren't listed.", "free_per_cm": [1230, 1227, 1079, 700, 505, 505], "adsorbed_per_cm": [1126, 1047, 1026, 719, 515, 512, 443, 352, 313, 207, 194, 133], "change_of_zero_point_energy_on_adsorption_eV": 0.03}, "other_relaxed_structures": [{"binding": "Its C is bonded to 1 Ni of the surface.", "closest_bonds": ["adsorbate C (which had bonds to 3 F) to surface Ni, 1.96 Å"], "energy_from_the_same_zero_eV": -1.86}], "structure": {"about": "In Å, from the slab's nearest atom, with z along the outward normal.", "cell_ang": [[10.179, 0.0, 0.0], [0.0, 11.095, 0.0], [0.0, 0.0, 24.0]], "adsorbate": ["C 0.38 -0.62 1.82", "F -0.02 -1.89 2.07", "F 1.70 -0.57 2.15", "F -0.26 0.16 2.72"], "nearest_atoms_of_the_slab": ["Si 0.00 0.00 0.00", "Ni 0.83 -4.12 -0.11", "Si 2.54 -2.71 -0.17", "Si -2.54 -2.67 -0.08", "Ni -1.69 1.50 -0.12", "Ni 3.38 1.48 -0.13", "Ni 0.96 -1.62 -1.52", "Ni 0.86 2.25 -0.22", "Ni -1.58 -1.03 -1.44", "Si 1.85 0.59 -1.52"]}}, "as_the_other_functionals_relaxed_it": {"rev-vdW-DF2": {"lattice_longer_by_percent": 0.9, "binding": "Its C is bonded to 1 Si of the surface. Within the slab 4 Ni–Si bonds formed.", "bond_from_its_C_to_Si_ang": 1.98, "clean_slab's_largest_move_from_r²SCAN+rVV10's_scaled_one_ang": 0.5}, "vdW-DF2": {"lattice_longer_by_percent": 4.0, "bond_from_its_C_to_Si_ang": 2.0, "clean_slab's_largest_move_from_r²SCAN+rVV10's_scaled_one_ang": 0.5}}, "orbital_levels_from_the_vacuum_eV": {"about": "An empty level within 1.2 eV of the vacuum is left out.", "r²SCAN+rVV10": {"free_adsorbate": {"highest_filled": -6.77, "lowest_empty": -2.92}}}, "notes_on_the_results": {"doubts": ["In rev-vdW-DF2 an atom of the slab far from the adsorbate moved by 0.5 Å, so that value may depend on the size of the cell, and compare two forms of the slab."]}, "runs_below": "They are those on the slab with its adsorbate, and any that ran out of memory. The references' had like inputs, and are left out with their warnings. The first steps were stopped after six on purpose, which the DFT code can call a failure.", "run_times": ["relaxations with a learned potential, and not DFT (84 atoms): 19 s on one shared H100.", "search for poses with the learned potential PET-MAD-S 1.6.0 and D3 (84 atoms): 1,188 s on 16 vCPUs (AMD EPYC).", "r²SCAN+rVV10 first steps from several poses in the DFT code, 4 runs (84 atoms): 233 to 1,552 s each on 8 vCPUs (AMD EPYC, Intel Xeon).", "r²SCAN+rVV10 relaxation, 4 runs (84 atoms): 51 to 854 s each on 8 vCPUs (AMD EPYC, Intel Xeon).", "r²SCAN+rVV10 forces at displaced structures, for vibrations, in the DFT code (84 atoms): 2,345 s on 8 vCPUs (Intel Xeon).", "r²SCAN+rVV10 single point (84 atoms): 1,412 s on 16 vCPUs (Intel Xeon).", "r²SCAN+rVV10 single point, 2 runs (84 atoms): 236 to 444 s each on 8 vCPUs (AMD EPYC, Intel Xeon).", "rev-vdW-DF2 relaxation, 2 runs (84 atoms): 178 to 205 s each on 8 vCPUs (Intel Xeon).", "rev-vdW-DF2 single point, 2 runs (84 atoms): 176 to 320 s each on 8 vCPUs (Intel Xeon).", "vdW-DF2 relaxation, 2 runs (84 atoms): 1,287 to 1,685 s each on 8 vCPUs (Intel Xeon).", "vdW-DF2 single point, 2 runs (84 atoms): 59 to 323 s each on 8 vCPUs (AMD EPYC, Intel Xeon)."]}